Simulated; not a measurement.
{"material": "amorphous Sc₀.₅Si₀.₅O₁.₀₇N₀.₄₆ on AlGaAs₂", "family": "amorphous insulators on silicon, germanium and other cubic channels", "design": {"channel": "AlGaAs2", "host": "Sc", "guest": "Si", "share": 0.5, "nitrogen": 0.3}, "what": "band alignment of amorphous Sc₀.₅Si₀.₅O₁.₀₇N₀.₄₆ and AlGaAs₂(001), as the mean of 10 stacks", "method": "A stack is periodic, with two abrupt interfaces on AlGaAs₂(001), and has no native oxide, interlayer, hydrogen or fixed charge. Both of the channel's faces end in Al and Ga. The insulator has just enough extra anions to take the electrons of the faces' cut bonds. The channel is an unstrained, ordered cell of eight atoms, and not a random alloy. The insulator was melted and quenched between the faces by the learned potential PET-MAD, with every mass set to 25 u, under restraints that keep the channel whole, its back bonds free of anions, the anions apart and the film unpolarised. Then r²SCAN relaxed it for up to about eight steps at one k-point, with the channel's inner planes held, and lined up the two sides by the potentials at their atoms. The insulator's edges are medians over 6 cells of the glass alone, which PET-MAD quenched and r²SCAN relaxed. They are from PBE0 with 1/ε∞ of exact exchange, in one snapshot of PET-MAD's zero-point and 300 K vibrations. The channel's edges are HSE06's at r²SCAN's lattice, with the valence edge raised as spin–orbit coupling raises r²SCAN's. The code is our DFT code, but for the channel's lattice and spin–orbit shift and the glass's ε∞, which are VASP's. The optical permittivity is from r²SCAN in VASP.", "check_against_measurements": {"summary": "This method failed its check, against internal photoemission from one group on 12 channels and photoemission from seven groups on silicon. Between channels, a change in the insulator's conduction edge over the channel's valence edge was 0.68 eV off (root mean square), where 0.5 was allowed and predicting no change gives 0.70. A change of insulator was 0.69 eV off for electrons, against 0.64, and 0.87 for holes, against 0.92. Without silica, both were about twice as far off as predicting no change. Against internal photoemission, the conduction edges of insulators other than silica lay 0.5 eV too low on silicon, on average, and 0.5 eV too high on germanium. Barriers for holes were 0.7 eV too high on average, and Al₂O₃'s and HfO₂'s on silicon 0.9 to 2.3 eV too high. Nine of the alloy channels weren't compared, SiGe among them. The channel's gap, which the barrier for electrons subtracts, is unchecked, as are the density, the permittivity and the bonds.", "properties": {}}, "caveats": ["The potential feels no long-range field, and it sets where the ions near the interface end up, and so the interface's dipole. Melting eight pairs again in r²SCAN moved their mean barriers by up to 0.7 eV, and the standard errors leave that out.", "A stack has a gap if r²SCAN gives it over 0.3 eV at its one k-point. The others are averaged in, and the mean is unsound if they are the majority.", "By our own rule, a cell is partly crystallised if its cations' strongest Bragg peak is over half a perfect crystal's. Glassy ones have 0.15 to 0.4 of it, and some lie between.", "The hybrid's gaps of these glasses can miss those of real films by about 2 eV either way. Silica's is 9.9 eV against a measured 8.9 (Afanas'ev and Stesmans, 2000)."], "percent_of_stacks_with_a_gap": 100.0, "channel_gap_ev": 1.736, "values": {"electron_barrier_ev": 1.538, "hole_barrier_ev": 2.348, "insulator_gap_ev": 5.622, "density_g_cm3": 3.062, "optical_permittivity": 3.646}, "standard_errors_of_sampling": {"electron_barrier_ev": 0.122, "hole_barrier_ev": 0.129, "insulator_gap_ev": 0.062, "density_g_cm3": 0.047, "optical_permittivity": 0.061}, "standard_deviation_between_stacks_ev": 0.348, "with_the_glass_edges_from": {"r2scan": {"electron_barrier_ev": 0.731, "hole_barrier_ev": 1.354}, "hse06": {"electron_barrier_ev": 1.156, "hole_barrier_ev": 1.95}, "dielectric_dependent_pbe0_at_rest": {"electron_barrier_ev": 1.563, "hole_barrier_ev": 2.479}}, "partly_crystallised_but_counted_with_the_rest": {"stacks": "0 of 10", "cells_of_the_glass": "0 of 6"}, "definitions": "The barrier for holes is the channel's valence edge less the insulator's, and that for electrons is the insulator's conduction edge less the channel's. By our own rule, the glass's valence edge passes over one filled level for every 20 anions, which in oxides usually puts it 0.2 to 0.7 eV under the highest, and with nitrogen can put it further. Its conduction edge passes over up to as many empty levels that are spread over fewer than ten atoms.", "run_times": ["r²SCAN and HSE06 on the channel's crystal in our DFT code (8 atoms): 41 s on 16 vCPUs (AMD EPYC).", "melt, quench and vibrations of the glass with PET-MAD, 6 runs (116 atoms): 2,148 to 4,333 s each on 4 vCPUs (AMD EPYC).", "r²SCAN relaxation of the glass in our DFT code, 6 runs (116 atoms): 137 to 401 s each on 16 vCPUs (AMD EPYC, Intel Xeon).", "levels of the glass in our DFT code, once with HSE06 and twice with dielectric-dependent PBE0, 6 runs (116 atoms): 233 to 393 s each on 16 vCPUs (AMD EPYC, Intel Xeon).", "melt and quench of the insulator on the channel with PET-MAD, 10 runs (245 atoms): 622 to 1,292 s each on 16 vCPUs (AMD EPYC, Intel Xeon).", "r²SCAN relaxation of the stack in our DFT code, 10 runs (245 atoms): 180 to 632 s each on 16 vCPUs (AMD EPYC, Intel Xeon)."]}